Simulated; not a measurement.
{"material": "amorphous Ta₀.₇Y₀.₃O₂.₂ on Ge", "family": "amorphous insulators on silicon, germanium and other cubic channels", "design": {"channel": "Ge", "host": "Ta", "guest": "Y", "share": 0.3, "nitrogen": 0}, "what": "one periodic stack of amorphous Ta₀.₇Y₀.₃O₂.₂ and Ge(001), with two interfaces", "formula": "Ta28Y12Ge88O104", "method": "A stack is periodic, with two abrupt interfaces on Ge(001), and has no native oxide, interlayer, hydrogen or fixed charge. The insulator has just enough extra anions to take the electrons of the faces' cut bonds. The insulator was melted and quenched between the faces by the learned potential PET-MAD, with every mass set to 25 u, under restraints that keep the channel whole, its back bonds free of anions, the anions apart and the film unpolarised. Then r²SCAN relaxed it for up to about eight steps at one k-point, with the channel's inner planes held, and lined up the two sides by the potentials at their atoms. The insulator's edges are medians over 6 cells of the glass alone, which PET-MAD quenched and r²SCAN relaxed. They are from PBE0 with 1/ε∞ of exact exchange, in one snapshot of PET-MAD's zero-point and 300 K vibrations. The channel's edges are HSE06's at r²SCAN's lattice, with the valence edge raised as spin–orbit coupling raises r²SCAN's. The code is our DFT code, but for the channel's lattice and spin–orbit shift and the glass's ε∞, which are VASP's.", "check_against_measurements": {"summary": "This method failed its check, against internal photoemission from one group on 12 channels and photoemission from seven groups on silicon. Between channels, a change in the insulator's conduction edge over the channel's valence edge was 0.68 eV off (root mean square), where 0.5 was allowed and predicting no change gives 0.70. A change of insulator was 0.69 eV off for electrons, against 0.64, and 0.87 for holes, against 0.92. Without silica, both were about twice as far off as predicting no change. Against internal photoemission, the conduction edges of insulators other than silica lay 0.5 eV too low on silicon, on average, and 0.5 eV too high on germanium. Barriers for holes were 0.7 eV too high on average, and Al₂O₃'s and HfO₂'s on silicon 0.9 to 2.3 eV too high. Nine of the alloy channels weren't compared, SiGe among them. The channel's gap, which the barrier for electrons subtracts, is unchecked, as are the density, the permittivity and the bonds.", "properties": {}}, "caveats": ["The potential feels no long-range field, and it sets where the ions near the interface end up, and so the interface's dipole. Melting eight pairs again in r²SCAN moved their mean barriers by up to 0.7 eV, and the standard errors leave that out.", "A stack has a gap if r²SCAN gives it over 0.3 eV at its one k-point. The others are averaged in, and the mean is unsound if they are the majority.", "By our own rule, a cell is partly crystallised if its cations' strongest Bragg peak is over half a perfect crystal's. Glassy ones have 0.15 to 0.4 of it, and some lie between.", "The hybrid's gaps of these glasses can miss those of real films by about 2 eV either way. Silica's is 9.9 eV against a measured 8.9 (Afanas'ev and Stesmans, 2000)."], "this_stack": {"electron_barrier_ev": 1.631, "hole_barrier_ev": 3.605, "r2scan_gap_at_one_k_point_ev": 0.905}, "mean_of_all_stacks": {"electron_barrier_ev": 1.886, "hole_barrier_ev": 3.35, "percent_with_a_gap": 100.0}, "partly_crystallised": false, "strongest_bragg_peak_of_the_cations": 0.245, "mean_atom_of_the_channel_faces": {"bonds_to_insulator_anions": 2.062, "bonds_to_insulator_cations": 0.062, "bonds_along_the_face": 0.0, "share_with_under_four_bonds": 0.0}, "largest_force_left_ev_angstrom": 0.492, "quench_ps": 13.8, "structure_from_learned_potential": {"lattice_angstrom": [[11.361, 0.0, 0.0], [0.0, 11.361, 0.0], [0.0, 0.0, 34.208]], "sites_fractional": [["Ge", 0.9789, 0.9877, 0.4125], ["Ge", 0.2832, 0.2858, 0.4137], ["Ge", 0.9969, 0.4972, 0.4048], ["Ge", 0.1954, 0.704, 0.4181], ["Ge", 0.4794, 0.9762, 0.4137], ["Ge", 0.7857, 0.2952, 0.4169], ["Ge", 0.497, 0.4881, 0.4176], ["Ge", 0.7754, 0.7792, 0.4109], ["Ge", 0.1345, 0.3752, 0.3701], ["Ge", 0.3819, 0.1313, 0.3755], ["Ge", 0.1269, 0.8707, 0.3758], ["Ge", 0.3704, 0.6294, 0.3793], ["Ge", 0.6332, 0.3815, 0.3739], ["Ge", 0.8741, 0.1366, 0.3749], ["Ge", 0.6271, 0.8814, 0.3724], ["Ge", 0.8738, 0.6317, 0.3695], ["Ge", 0.0036, 0.2494, 0.3319], ["Ge", 0.2522, 0.0026, 0.3346], ["Ge", 0.003, 0.7559, 0.3311], ["Ge", 0.2577, 0.5058, 0.332], ["Ge", 0.5058, 0.2532, 0.3332], ["Ge", 0.752, 0.0078, 0.3326], ["Ge", 0.4983, 0.7496, 0.3343], ["Ge", 0.7489, 0.5042, 0.3309], ["Ge", 0.125, 0.125, 0.2906], ["Ge", 0.375, 0.375, 0.2906], ["Ge", 0.125, 0.625, 0.2906], ["Ge", 0.375, 0.875, 0.2906], ["Ge", 0.625, 0.125, 0.2906], ["Ge", 0.875, 0.375, 0.2906], ["Ge", 0.625, 0.625, 0.2906], ["Ge", 0.875, 0.875, 0.2906], ["Ge", 0.0, 0.0, 0.2491], ["Ge", 0.25, 0.25, 0.2491], ["Ge", 0.0, 0.5, 0.2491], ["Ge", 0.25, 0.75, 0.2491], ["Ge", 0.5, 0.0, 0.2491], ["Ge", 0.75, 0.25, 0.2491], ["Ge", 0.5, 0.5, 0.2491], ["Ge", 0.75, 0.75, 0.2491], ["Ge", 0.125, 0.375, 0.2076], ["Ge", 0.375, 0.125, 0.2076], ["Ge", 0.125, 0.875, 0.2076], ["Ge", 0.375, 0.625, 0.2076], ["Ge", 0.625, 0.375, 0.2076], ["Ge", 0.875, 0.125, 0.2076], ["Ge", 0.625, 0.875, 0.2076], ["Ge", 0.875, 0.625, 0.2076], ["Ge", 0.0, 0.25, 0.1661], ["Ge", 0.25, 0.0, 0.1661], ["Ge", 0.0, 0.75, 0.1661], ["Ge", 0.25, 0.5, 0.1661], ["Ge", 0.5, 0.25, 0.1661], ["Ge", 0.75, 0.0, 0.1661], ["Ge", 0.5, 0.75, 0.1661], ["Ge", 0.75, 0.5, 0.1661], ["Ge", 0.125, 0.125, 0.1245], ["Ge", 0.375, 0.375, 0.1245], ["Ge", 0.125, 0.625, 0.1245], ["Ge", 0.375, 0.875, 0.1245], ["Ge", 0.625, 0.125, 0.1245], ["Ge", 0.875, 0.375, 0.1245], ["Ge", 0.625, 0.625, 0.1245], ["Ge", 0.875, 0.875, 0.1245], ["Ge", 0.0116, 0.9946, 0.0826], ["Ge", 0.2568, 0.2419, 0.083], ["Ge", 0.9988, 0.5053, 0.0828], ["Ge", 0.2541, 0.7467, 0.0814], ["Ge", 0.5075, 0.998, 0.0794], ["Ge", 0.7513, 0.2442, 0.0841], ["Ge", 0.5054, 0.4992, 0.0816], ["Ge", 0.7507, 0.7494, 0.0799], ["Ge", 0.1338, 0.3785, 0.0479], ["Ge", 0.3816, 0.1269, 0.0371], ["Ge", 0.1371, 0.8728, 0.0378], ["Ge", 0.3809, 0.6241, 0.0391], ["Ge", 0.6268, 0.3631, 0.0417], ["Ge", 0.8817, 0.1205, 0.0448], ["Ge", 0.6198, 0.861, 0.0347], ["Ge", 0.8821, 0.626, 0.0363], ["Ge", 0.9982, 0.2689, 0.0085], ["Ge", 0.2817, 0.9801, 0.9941], ["Ge", 0.0048, 0.7637, 0.9926], ["Ge", 0.2616, 0.4775, 0.0017], ["Ge", 0.4813, 0.2764, 0.9945], ["Ge", 0.7922, 0.9681, 0.0034], ["Ge", 0.4624, 0.7491, 0.9846], ["Ge", 0.7761, 0.4614, 0.0006], ["O", 0.1493, 0.3019, 0.8383], ["O", 0.0936, 0.7363, 0.9503], ["Ta", 0.9707, 0.4764, 0.9278], ["O", 0.2687, 0.5202, 0.6361], ["O", 0.9657, 0.2468, 0.5915], ["O", 0.7186, 0.2432, 0.7687], ["Ta", 0.4763, 0.6642, 0.7267], ["O", 0.2215, 0.0229, 0.9471], ["O", 0.4413, 0.7373, 0.6709], ["Ta", 0.2203, 0.3913, 0.8824], ["O", 0.3763, 0.1076, 0.8398], ["O", 0.3559, 0.8754, 0.5295], ["Y", 0.674, 0.3959, 0.5047], ["O", 0.5816, 0.4101, 0.7937], ["O", 0.6981, 0.4557, 0.9566], ["O", 0.1681, 0.5121, 0.9607], ["O", 0.1269, 0.0524, 0.6256], ["Y", 0.8719, 0.1318, 0.7465], ["O", 0.1035, 0.5502, 0.7128], ["O", 0.2118, 0.2408, 0.4571], ["O", 0.9838, 0.0947, 0.689], ["Y", 0.6108, 0.8642, 0.7819], ["O", 0.6934, 0.7073, 0.8632], ["O", 0.6541, 0.5802, 0.5342], ["O", 0.2212, 0.7605, 0.4648], ["Ta", 0.9786, 0.3439, 0.5494], ["O", 0.2414, 0.0087, 0.4721], ["Ta", 0.0745, 0.0151, 0.8112], ["O", 0.3626, 0.8715, 0.4134], ["Y", 0.4968, 0.9367, 0.5637], ["O", 0.3498, 0.3722, 0.8419], ["O", 0.8569, 0.4222, 0.8947], ["O", 0.5835, 0.2095, 0.8513], ["O", 0.5882, 0.486, 0.8837], ["O", 0.9328, 0.8104, 0.7023], ["Ta", 0.1467, 0.4262, 0.6206], ["Y", 0.6533, 0.3225, 0.9076], ["O", 0.0172, 0.4057, 0.6543], ["Ta", 0.5715, 0.854, 0.6662], ["Y", 0.8995, 0.2354, 0.6535], ["O", 0.3283, 0.2385, 0.5565], ["O", 0.0281, 0.9776, 0.7557], ["Y", 0.2244, 0.6726, 0.6813], ["O", 0.569, 0.1105, 0.5596], ["O", 0.8978, 0.8729, 0.9797], ["O", 0.8017, 0.6919, 0.6011], ["O", 0.962, 0.1373, 0.8105], ["O", 0.9189, 0.3823, 0.9787], ["Ta", 0.1356, 0.1487, 0.9246], ["Ta", 0.8932, 0.7319, 0.6501], ["Y", 0.7025, 0.4309, 0.7429], ["O", 0.0657, 0.32, 0.9083], ["O", 0.414, 0.2508, 0.776], ["O", 0.7981, 0.1978, 0.8852], ["O", 0.5298, 0.6689, 0.7787], ["O", 0.0898, 0.593, 0.4324], ["O", 0.9225, 0.4253, 0.8149], ["Ta", 0.6006, 0.6845, 0.4909], ["Ta", 0.9152, 0.8488, 0.7572], ["O", 0.406, 0.8955, 0.9807], ["O", 0.7229, 0.2367, 0.6251], ["O", 0.4881, 0.9725, 0.4656], ["O", 0.7224, 0.803, 0.6654], ["O", 0.0399, 0.6647, 0.6432], ["O", 0.5781, 0.5242, 0.4627], ["Y", 0.6907, 0.6154, 0.9193], ["Ta", 0.8151, 0.0496, 0.9098], ["O", 0.7149, 0.268, 0.4604], ["O", 0.3746, 0.5431, 0.7064], ["O", 0.5995, 0.5652, 0.708], ["O", 0.0347, 0.2593, 0.5078], ["Y", 0.4758, 0.5303, 0.8354], ["O", 0.3431, 0.6831, 0.9542], ["O", 0.012, 0.0625, 0.4575], ["O", 0.5512, 0.8335, 0.7224], ["O", 0.5625, 0.0225, 0.6596], ["O", 0.6495, 0.0331, 0.8993], ["O", 0.3911, 0.3822, 0.4339], ["O", 0.5482, 0.2402, 0.9512], ["Y", 0.4887, 0.4647, 0.662], ["Y", 0.9499, 0.2822, 0.855], ["O", 0.1709, 0.8624, 0.6792], ["O", 0.298, 0.7213, 0.7429], ["O", 0.5479, 0.3584, 0.548], ["Ta", 0.6251, 0.1884, 0.6641], ["O", 0.1695, 0.0267, 0.8615], ["O", 0.9231, 0.6679, 0.8452], ["O", 0.877, 0.8819, 0.4299], ["O", 0.5676, 0.0648, 0.794], ["O", 0.7867, 0.07, 0.9626], ["O", 0.8836, 0.343, 0.7119], ["O", 0.095, 0.5333, 0.8922], ["O", 0.7558, 0.1453, 0.693], ["O", 0.3682, 0.3801, 0.9812], ["Ta", 0.2151, 0.7103, 0.7903], ["O", 0.3619, 0.0438, 0.5976], ["O", 0.9518, 0.8985, 0.8191], ["O", 0.5829, 0.7193, 0.9556], ["O", 0.4264, 0.9767, 0.8937], ["O", 0.0891, 0.1941, 0.9745], ["Ta", 0.6483, 0.6753, 0.5836], ["O", 0.313, 0.5299, 0.8934], ["Ta", 0.5485, 0.0268, 0.8551], ["O", 0.7897, 0.9616, 0.7522], ["O", 0.0908, 0.4592, 0.5694], ["O", 0.8958, 0.4046, 0.4314], ["Ta", 0.9682, 0.5761, 0.8024], ["O", 0.4865, 0.2743, 0.6302], ["O", 0.3322, 0.6589, 0.8213], ["O", 0.0356, 0.7272, 0.7722], ["Ta", 0.4836, 0.2388, 0.5753], ["O", 0.1522, 0.083, 0.5418], ["Ta", 0.5749, 0.2349, 0.7965], ["O", 0.19, 0.1241, 0.7863], ["O", 0.687, 0.9284, 0.8368], ["Ta", 0.1346, 0.1261, 0.4868], ["O", 0.9438, 0.8879, 0.6305], ["O", 0.2079, 0.2773, 0.6188], ["Ta", 0.2955, 0.2223, 0.8138], ["Ta", 0.9546, 0.4966, 0.7034], ["O", 0.7921, 0.7643, 0.7879], ["O", 0.8884, 0.6086, 0.9409], ["Ta", 0.8127, 0.8034, 0.8467], ["O", 0.2689, 0.2504, 0.9083], ["Ta", 0.0525, 0.9606, 0.6638], ["O", 0.8792, 0.5464, 0.752], ["O", 0.6077, 0.7894, 0.5357], ["O", 0.8431, 0.5819, 0.6749], ["O", 0.4505, 0.8925, 0.8279], ["O", 0.4564, 0.7283, 0.4738], ["O", 0.7182, 0.7305, 0.4567], ["Ta", 0.2181, 0.6527, 0.9227], ["O", 0.99, 0.0951, 0.9046], ["O", 0.5955, 0.3263, 0.6956], ["Ta", 0.3096, 0.9185, 0.8603], ["O", 0.1318, 0.5595, 0.8048], ["O", 0.5772, 0.5639, 0.6134], ["O", 0.2522, 0.7847, 0.8868], ["O", 0.564, 0.8105, 0.6082], ["O", 0.2054, 0.8709, 0.8096], ["Ta", 0.3435, 0.8722, 0.4759], ["O", 0.8513, 0.8933, 0.8925], ["O", 0.8381, 0.4066, 0.5361], ["Ta", 0.229, 0.1274, 0.588]]}, "structure_after_r2scan": {"lattice_angstrom": [[11.361, 0.0, 0.0], [0.0, 11.361, 0.0], [0.0, 0.0, 34.208]], "sites_fractional": [["Ge", 0.9713, 0.9742, 0.4105], ["Ge", 0.2767, 0.2758, 0.4129], ["Ge", 0.9925, 0.489, 0.405], ["Ge", 0.1885, 0.694, 0.4177], ["Ge", 0.485, 0.9749, 0.4197], ["Ge", 0.7799, 0.2916, 0.4191], ["Ge", 0.489, 0.4738, 0.4169], ["Ge", 0.7727, 0.7676, 0.4087], ["Ge", 0.1311, 0.3698, 0.3699], ["Ge", 0.3834, 0.1231, 0.3776], ["Ge", 0.1235, 0.8629, 0.3756], ["Ge", 0.3667, 0.6215, 0.3807], ["Ge", 0.6319, 0.3757, 0.3741], ["Ge", 0.8702, 0.1326, 0.3764], ["Ge", 0.624, 0.8783, 0.3743], ["Ge", 0.8731, 0.6235, 0.3684], ["Ge", 0.9993, 0.245, 0.3318], ["Ge", 0.2512, 0.9979, 0.335], ["Ge", 0.0002, 0.7517, 0.3302], ["Ge", 0.2546, 0.5022, 0.3319], ["Ge", 0.5028, 0.2487, 0.3332], ["Ge", 0.7486, 0.0051, 0.3328], ["Ge", 0.4943, 0.747, 0.335], ["Ge", 0.7453, 0.4996, 0.3301], ["Ge", 0.125, 0.125, 0.2906], ["Ge", 0.375, 0.375, 0.2906], ["Ge", 0.125, 0.625, 0.2906], ["Ge", 0.375, 0.875, 0.2906], ["Ge", 0.625, 0.125, 0.2906], ["Ge", 0.875, 0.375, 0.2906], ["Ge", 0.625, 0.625, 0.2906], ["Ge", 0.875, 0.875, 0.2906], ["Ge", 0.0, 0.0, 0.2491], ["Ge", 0.25, 0.25, 0.2491], ["Ge", 0.0, 0.5, 0.2491], ["Ge", 0.25, 0.75, 0.2491], ["Ge", 0.5, 0.0, 0.2491], ["Ge", 0.75, 0.25, 0.2491], ["Ge", 0.5, 0.5, 0.2491], ["Ge", 0.75, 0.75, 0.2491], ["Ge", 0.125, 0.375, 0.2076], ["Ge", 0.375, 0.125, 0.2076], ["Ge", 0.125, 0.875, 0.2076], ["Ge", 0.375, 0.625, 0.2076], ["Ge", 0.625, 0.375, 0.2076], ["Ge", 0.875, 0.125, 0.2076], ["Ge", 0.625, 0.875, 0.2076], ["Ge", 0.875, 0.625, 0.2076], ["Ge", 0.0, 0.25, 0.1661], ["Ge", 0.25, 0.0, 0.1661], ["Ge", 0.0, 0.75, 0.1661], ["Ge", 0.25, 0.5, 0.1661], ["Ge", 0.5, 0.25, 0.1661], ["Ge", 0.75, 0.0, 0.1661], ["Ge", 0.5, 0.75, 0.1661], ["Ge", 0.75, 0.5, 0.1661], ["Ge", 0.125, 0.125, 0.1245], ["Ge", 0.375, 0.375, 0.1245], ["Ge", 0.125, 0.625, 0.1245], ["Ge", 0.375, 0.875, 0.1245], ["Ge", 0.625, 0.125, 0.1245], ["Ge", 0.875, 0.375, 0.1245], ["Ge", 0.625, 0.625, 0.1245], ["Ge", 0.875, 0.875, 0.1245], ["Ge", 0.0082, 0.9979, 0.0825], ["Ge", 0.2545, 0.2435, 0.0835], ["Ge", 0.9964, 0.5065, 0.0835], ["Ge", 0.2521, 0.7481, 0.0818], ["Ge", 0.5061, 0.9979, 0.0799], ["Ge", 0.7494, 0.2449, 0.0844], ["Ge", 0.5031, 0.5009, 0.082], ["Ge", 0.7497, 0.7494, 0.0802], ["Ge", 0.1293, 0.3793, 0.0483], ["Ge", 0.3777, 0.1262, 0.0378], ["Ge", 0.132, 0.8735, 0.0382], ["Ge", 0.3758, 0.6237, 0.0391], ["Ge", 0.6233, 0.3631, 0.0424], ["Ge", 0.8748, 0.1204, 0.0436], ["Ge", 0.615, 0.8582, 0.0355], ["Ge", 0.8782, 0.6243, 0.036], ["Ge", 0.9907, 0.2721, 0.01], ["Ge", 0.276, 0.9808, 0.9955], ["Ge", 0.9986, 0.7637, 0.9943], ["Ge", 0.2587, 0.4755, 0.0022], ["Ge", 0.4788, 0.2739, 0.9964], ["Ge", 0.784, 0.9649, 0.0038], ["Ge", 0.4599, 0.7514, 0.9868], ["Ge", 0.7686, 0.462, 0.0007], ["O", 0.1378, 0.3058, 0.838], ["O", 0.0868, 0.7324, 0.9519], ["Ta", 0.9587, 0.4768, 0.9273], ["O", 0.2615, 0.4701, 0.6315], ["O", 0.974, 0.2214, 0.5879], ["O", 0.7081, 0.2522, 0.764], ["Ta", 0.459, 0.6774, 0.7214], ["O", 0.2138, 0.0277, 0.9489], ["O", 0.4164, 0.7538, 0.664], ["Ta", 0.2083, 0.3934, 0.8822], ["O", 0.3632, 0.1218, 0.8385], ["O", 0.3564, 0.8645, 0.5298], ["Y", 0.6394, 0.3689, 0.5101], ["O", 0.5725, 0.4203, 0.7907], ["O", 0.6902, 0.4518, 0.9568], ["O", 0.1694, 0.5082, 0.9601], ["O", 0.127, 0.9853, 0.6202], ["Y", 0.8588, 0.1365, 0.7424], ["O", 0.0996, 0.5162, 0.7166], ["O", 0.2036, 0.2302, 0.4564], ["O", 0.9671, 0.069, 0.6803], ["Y", 0.5933, 0.88, 0.7752], ["O", 0.6784, 0.7031, 0.8628], ["O", 0.6369, 0.5672, 0.5336], ["O", 0.2111, 0.7502, 0.4653], ["Ta", 0.9594, 0.3231, 0.5462], ["O", 0.2374, 0.9996, 0.4743], ["Ta", 0.0599, 0.0158, 0.8087], ["O", 0.3654, 0.8734, 0.4181], ["Y", 0.5111, 0.9534, 0.5441], ["O", 0.3368, 0.3775, 0.8403], ["O", 0.8458, 0.4269, 0.8935], ["O", 0.5758, 0.2179, 0.8478], ["O", 0.5746, 0.4827, 0.8838], ["O", 0.8991, 0.8125, 0.7005], ["Ta", 0.1523, 0.3687, 0.6121], ["Y", 0.6393, 0.3183, 0.9073], ["O", 0.0201, 0.3906, 0.6471], ["Ta", 0.5437, 0.8611, 0.6576], ["Y", 0.8967, 0.2228, 0.6491], ["O", 0.2643, 0.266, 0.5691], ["O", 0.0107, 0.9821, 0.7534], ["Y", 0.1979, 0.6454, 0.681], ["O", 0.5448, 0.1469, 0.5458], ["O", 0.8911, 0.8713, 0.9806], ["O", 0.7757, 0.674, 0.6017], ["O", 0.9469, 0.1363, 0.8106], ["O", 0.9114, 0.3844, 0.9793], ["Ta", 0.1252, 0.1511, 0.9263], ["Ta", 0.8433, 0.712, 0.6538], ["Y", 0.6981, 0.4394, 0.7331], ["O", 0.0525, 0.3201, 0.9081], ["O", 0.4034, 0.2582, 0.7732], ["O", 0.7923, 0.2006, 0.8863], ["O", 0.5109, 0.6865, 0.7727], ["O", 0.0836, 0.5854, 0.4332], ["O", 0.9116, 0.4224, 0.8118], ["Ta", 0.594, 0.665, 0.4871], ["Ta", 0.8975, 0.8523, 0.756], ["O", 0.3993, 0.8967, 0.9816], ["O", 0.7216, 0.23, 0.6202], ["O", 0.4891, 0.966, 0.473], ["O", 0.6945, 0.7963, 0.6626], ["O", 0.9998, 0.6263, 0.6582], ["O", 0.5655, 0.5047, 0.4633], ["Y", 0.6806, 0.6114, 0.919], ["Ta", 0.8032, 0.0484, 0.9086], ["O", 0.7045, 0.2662, 0.4622], ["O", 0.3585, 0.5509, 0.6988], ["O", 0.5764, 0.5706, 0.7047], ["O", 0.012, 0.2426, 0.5033], ["Y", 0.4649, 0.532, 0.8356], ["O", 0.3364, 0.687, 0.955], ["O", 0.0073, 0.0427, 0.4562], ["O", 0.5327, 0.8415, 0.7156], ["O", 0.5436, 0.0302, 0.6548], ["O", 0.6381, 0.0405, 0.8942], ["O", 0.3851, 0.3688, 0.4345], ["O", 0.5414, 0.2365, 0.9524], ["Y", 0.4691, 0.4645, 0.6566], ["Y", 0.9382, 0.2854, 0.8537], ["O", 0.1408, 0.8318, 0.6834], ["O", 0.2822, 0.7141, 0.7399], ["O", 0.4786, 0.3747, 0.5457], ["Ta", 0.6177, 0.1911, 0.6586], ["O", 0.1558, 0.0218, 0.8587], ["O", 0.8992, 0.6645, 0.8371], ["O", 0.8727, 0.8682, 0.4298], ["O", 0.5546, 0.0746, 0.7918], ["O", 0.7684, 0.0588, 0.9611], ["O", 0.8793, 0.3361, 0.7042], ["O", 0.0846, 0.5337, 0.8928], ["O", 0.7422, 0.1439, 0.6896], ["O", 0.3677, 0.3789, 0.9836], ["Ta", 0.2012, 0.7083, 0.7877], ["O", 0.3625, 0.0633, 0.5849], ["O", 0.9348, 0.8973, 0.8159], ["O", 0.5744, 0.7151, 0.9556], ["O", 0.4124, 0.9788, 0.8894], ["O", 0.0836, 0.1999, 0.9758], ["Ta", 0.6272, 0.6761, 0.5792], ["O", 0.3036, 0.5321, 0.8924], ["Ta", 0.5324, 0.0336, 0.8511], ["O", 0.7744, 0.9708, 0.7508], ["O", 0.0738, 0.4311, 0.5663], ["O", 0.8919, 0.3993, 0.4326], ["Ta", 0.9554, 0.5708, 0.796], ["O", 0.479, 0.2738, 0.6245], ["O", 0.321, 0.663, 0.8189], ["O", 0.0201, 0.7285, 0.7675], ["Ta", 0.437, 0.2432, 0.5721], ["O", 0.1368, 0.0768, 0.5405], ["Ta", 0.5663, 0.2487, 0.7931], ["O", 0.1754, 0.1271, 0.7856], ["O", 0.6625, 0.9218, 0.8338], ["Ta", 0.1235, 0.1154, 0.4849], ["O", 0.932, 0.8382, 0.627], ["O", 0.1765, 0.2134, 0.6322], ["Ta", 0.2831, 0.2304, 0.8105], ["Ta", 0.9563, 0.4899, 0.6939], ["O", 0.7683, 0.7711, 0.7838], ["O", 0.8769, 0.6076, 0.9421], ["Ta", 0.7896, 0.8017, 0.8428], ["O", 0.2567, 0.2548, 0.9089], ["Ta", 0.0294, 0.9236, 0.6609], ["O", 0.876, 0.5398, 0.7455], ["O", 0.6095, 0.7811, 0.5298], ["O", 0.8, 0.5622, 0.6769], ["O", 0.4301, 0.9029, 0.8225], ["O", 0.4511, 0.7181, 0.4721], ["O", 0.7122, 0.7096, 0.4532], ["Ta", 0.213, 0.6532, 0.9239], ["O", 0.9807, 0.0899, 0.9079], ["O", 0.5883, 0.3315, 0.6889], ["Ta", 0.2941, 0.915, 0.8572], ["O", 0.1192, 0.5614, 0.803], ["O", 0.54, 0.5791, 0.6099], ["O", 0.2428, 0.7838, 0.8862], ["O", 0.5582, 0.8286, 0.6001], ["O", 0.188, 0.8681, 0.807], ["Ta", 0.3325, 0.8586, 0.4761], ["O", 0.8326, 0.8948, 0.8879], ["O", 0.8087, 0.3745, 0.5403], ["Ta", 0.2045, 0.1003, 0.5896]]}, "definitions": "The barrier for holes is the channel's valence edge less the insulator's, and that for electrons is the insulator's conduction edge less the channel's. By our own rule, the glass's valence edge passes over one filled level for every 20 anions, which in oxides usually puts it 0.2 to 0.7 eV under the highest, and with nitrogen can put it further. Its conduction edge passes over up to as many empty levels that are spread over fewer than ten atoms.", "run_times": ["r²SCAN and HSE06 on the channel's crystal in our DFT code (8 atoms): 44 s on 16 vCPUs (Intel Xeon).", "melt, quench and vibrations of the glass with PET-MAD, 6 runs (96 atoms): 1,650 to 1,811 s each on 4 vCPUs (AMD EPYC).", "r²SCAN relaxation of the glass in our DFT code, 6 runs (96 atoms): 253 to 549 s each on 16 vCPUs (AMD EPYC, Intel Xeon).", "levels of the glass in our DFT code, once with HSE06 and twice with dielectric-dependent PBE0, 6 runs (96 atoms): 205 to 773 s each on 16 vCPUs (AMD EPYC, Intel Xeon).", "melt and quench of the insulator on the channel with PET-MAD, 10 runs (232 atoms): 1,030 to 1,178 s each on 16 vCPUs (AMD EPYC).", "r²SCAN relaxation of the stack in our DFT code, 10 runs (232 atoms): 278 to 1,105 s each on 16 vCPUs (AMD EPYC, Intel Xeon)."]}